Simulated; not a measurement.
{"subject": "Diffusion of Zn in place of Si, with one Si vacancy, along the (112)[1-10] symmetric tilt boundary of MoSi2 (C11b)", "series": ["Vacancies, alone or with a guest, diffusing along the (112)[1-10] symmetric tilt boundary of MoSi2 (C11b), in which the moving element changes", "Diffusion of Zn in place of Si, with one Si vacancy, along grain boundaries of MoSi2 (C11b), in which the boundary changes"], "method": "Plane-wave PAW r²SCAN, at a cutoff of 450 eV, with no spin–orbit coupling, zero-point energy, tunnelling or entropy. The periodic cell has 168 sites and one defect, 9.1 Å from its images. Its size is fixed, as are the atoms at its second boundary, 14.1 Å away. The perfect crystal's cell has 81 sites, and meshes that are about as dense. A learned potential proposed the defect's forms and the hops between them, some of several atoms at once, within about 4.5 Å of the boundary. An optimiser of ours then relaxed on r²SCAN's forces the forms that might be lowest, and the forms and saddles of the lowest routes, aiming at 0.03 eV/Å, on 5 k-points and with a Gaussian smearing of 0.25 eV. Those runs had no spin. It passed by those of the host's hops that the potential, corrected by the case's DFT results, put about 0.3 eV or more under their route's top. Hops in which atoms pass from site to site in a ring round the cell, or that take an antisite about half its width from the rest of the defect, were left out. Each relaxed hop was traced from end to end, in steps that move no atom by more than about 1 Å, so a short one may have no points but its ends and its top. No frequencies were calculated. Each energy is a single point on 24 k-points, with a search for lower electronic states, extrapolated from a smearing of 0.15 eV. There the program solves a few k-points and interpolates to the rest, and the search's trials take a coarser mesh. The other methods are such single points on r²SCAN's deciding structures, on 24 k-points, scaled to their own volume of MoSi2: PBEsol (300 eV, lengths × 0.9978) and RPBE (300 eV, lengths × 1.0101). Lengths, charges and moments are r²SCAN's. A route is a chain of hops that carries Zn on without end, at least partly along the named direction, and its migration barrier is its highest point over that defect's lowest form. A guest and its vacancy or extra atom travel together, within about half the cell's width, so routes on which they part are left out. Of the host's atoms only Si was sent from site to site, so forms and routes with antisites weren't sought, though any that turned up count. They could raise or lower the barrier. Each migration barrier counts from the lowest state in its own cell, so where the boundary binds the mover it can have a higher one than the crystal and still carry more.", "known_errors": "In random cases without a gap, a second search, twice as hard and on another potential, changed the easiest direction's value by 0.03 eV on average (2% of the mean value), and by over 0.1 eV in 4 of 32, and the other direction's by 0.02 eV on average (1% of the mean value), and by over 0.1 eV in 3 of 32. In tests, mostly of metals' grain boundaries, a new search in a cell of about twice the area changed the easiest direction's value by 0.15 eV on average (8% of the mean value), and by over 0.1 eV in 7 of 12, and the other direction's by 0.13 eV on average (6% of the mean value), and by over 0.1 eV in 3 of 11. One ordered boundary or interface at 0 K isn't a real one, which is more disordered and has many routes. In MoSi2 and WSi2 a defect's energy can converge slowly with the cell's size. So a weak binding's sign may differ at a lower coverage. For Si sites at this twin the two cells' errors mostly cancel, so the perfect crystal's usual cell is kept. ", "lab_check": "Too few measurements could be compared to pass or fail our migration barriers in conducting compounds. The mean error of r²SCAN was 1.56 eV for 3 loosely measured activation energies of guests in films of TiN (205% of their size, with all of ours too high). Such measurements disagree widely, and a film may have open gaps between its grains.", "clean_boundary": {"method": "r²SCAN", "crystal": "C11b", "disorientation_deg": 60.05, "energy_J_m2": 1.623, "excess_volume_A": 0.39, "work_of_separation_J_m2": 3.45, "roomiest_hole_radius_A": 2.3, "roomiest_hole_radius_in_the_bulk_A": 1.73, "repeat_in_coincidence_cells": 1, "found_by": "A search of 1,605 trials on interatomic potentials, ranked by the learned PET-MAD, varied the grains' slide, the boundary's number of atoms and its repeat, at the crystal's composition. r²SCAN relaxed the lowest candidates, and this is the lowest of those that ended soundly, or the simplest that ties with it."}, "in_the_perfect_crystal": [{"defect": "Zn in place of Si, with one Si vacancy", "searched": {"PET-MAD": {"starts": 42, "forms": 11, "paths": 21}, "r²SCAN": {"forms": 8, "paths": 2, "further_tops_looked_at": 1}}, "forms": [{"form": "A", "Zn": {"neighbours_A": {"Si": [2.52, 2.52, 2.62, 2.64, 3.06, 3.06, 3.24, 3.24], "Mo": [2.64, 2.66, 2.7, 2.7, 2.79]}, "next_atom_beyond_those_A": 4.07, "Voronoi_volume_A3": 15.1, "from_the_nearest_Si_site_A": 0.14, "Bader_charge_e": 0.13}, "emptiest_Si_site_before_it_was_emptied": {"neighbours_A": {"Si": [2.58, 2.63, 2.63, 2.63, 2.63, 3.2, 3.2, 3.2, 3.2], "Mo": [2.6, 2.6, 2.6, 2.6, 2.62]}, "next_atom_beyond_those_A": 4.11, "Voronoi_volume_A3": 13.4}, "nearest_atom_to_that_site_now_A": 2.48, "Zn_to_that_A": 2.49, "over_the_lowest_form_eV": {"r²SCAN": 0.0}}, {"form": "B", "Zn": {"neighbours_A": {"Si": [2.57, 2.58, 2.58, 2.59, 2.59, 3.16, 3.17, 3.17, 3.18], "Mo": [2.65, 2.68, 2.68, 2.68, 2.68]}, "next_atom_beyond_those_A": 4.12, "Voronoi_volume_A3": 13.5, "from_the_nearest_Si_site_A": 0.03, "Bader_charge_e": 0.1}, "emptiest_Si_site_before_it_was_emptied": {"neighbours_A": {"Si": [2.58, 2.63, 2.63, 2.63, 2.63, 3.2, 3.2, 3.2, 3.2], "Mo": [2.6, 2.6, 2.6, 2.6, 2.62]}, "next_atom_beyond_those_A": 4.11, "Voronoi_volume_A3": 13.4}, "nearest_atom_to_that_site_now_A": 2.46, "Zn_to_that_A": 6.42, "over_the_lowest_form_eV": {"r²SCAN": 0.05}}, {"form": "C", "Zn": {"neighbours_A": {"Si": [2.57, 2.58, 2.58, 2.59, 2.62, 3.14, 3.14, 3.19, 3.19], "Mo": [2.62, 2.66, 2.69, 2.69, 2.7]}, "next_atom_beyond_those_A": 4.12, "Voronoi_volume_A3": 13.6, "from_the_nearest_Si_site_A": 0.05, "Bader_charge_e": 0.1}, "emptiest_Si_site_before_it_was_emptied": {"neighbours_A": {"Si": [2.58, 2.63, 2.63, 2.63, 2.63, 3.2, 3.2, 3.2, 3.2], "Mo": [2.6, 2.6, 2.6, 2.6, 2.62]}, "next_atom_beyond_those_A": 4.11, "Voronoi_volume_A3": 13.4}, "nearest_atom_to_that_site_now_A": 2.47, "Zn_to_that_A": 4.47, "over_the_lowest_form_eV": {"r²SCAN": 0.11}}, {"form": "D", "Zn": {"neighbours_A": {"Si": [2.54, 2.54, 2.54, 2.61, 2.61, 3.17, 3.17, 3.29], "Mo": [2.66, 2.66, 2.67, 2.71, 2.71]}, "next_atom_beyond_those_A": 4.0, "Voronoi_volume_A3": 13.7, "from_the_nearest_Si_site_A": 0.06, "Bader_charge_e": 0.05}, "emptiest_Si_site_before_it_was_emptied": {"neighbours_A": {"Si": [2.58, 2.63, 2.63, 2.63, 2.63, 3.2, 3.2, 3.2, 3.2], "Mo": [2.6, 2.6, 2.6, 2.6, 2.62]}, "next_atom_beyond_those_A": 4.11, "Voronoi_volume_A3": 13.4}, "nearest_atom_to_that_site_now_A": 2.46, "Zn_to_that_A": 3.14, "over_the_lowest_form_eV": {"r²SCAN": 0.3}}], "main_hops": [{"hop": 1, "between_forms": ["A", "A"], "atoms_that_move_A": [["Zn", 2.36]], "Zn_at_the_top": {"neighbours_A": {"Mo": [2.45, 2.45], "Si": [2.56, 2.56, 2.56, 2.56]}, "next_atom_beyond_those_A": 3.23, "Voronoi_volume_A3": 16.6, "Bader_charge_e": 0.18}, "top_over_its_two_ends_eV": {"r²SCAN": [0.45, 0.45]}, "top_over_the_lowest_form_eV": {"r²SCAN": 0.45}}, {"hop": 2, "between_forms": ["A", "D"], "atoms_that_move_A": [["Si", 2.43]], "Si_at_the_top": {"neighbours_A": {"Mo": [2.37, 2.4], "Zn": [2.44], "Si": [2.52, 2.69, 2.76]}, "next_atom_beyond_those_A": 2.99, "Voronoi_volume_A3": 16.4, "Bader_charge_e": 0.02}, "top_over_its_two_ends_eV": {"r²SCAN": [0.64, 0.35]}, "top_over_the_lowest_form_eV": {"r²SCAN": 0.64}}], "lowest_route_in_any_direction": {"hops_in_a_repeat": 10, "repeat_A": 4.53, "highest_hop": 2}}], "at_the_boundary": [{"defect": "Zn in place of Si, with one Si vacancy", "searched": {"PET-MAD": {"starts": 96, "forms": 81, "paths": 305}, "r²SCAN": {"forms": 48, "paths": 25, "further_tops_looked_at": 29}}, "forms": [{"form": "A", "Zn": {"height_A": 1.34, "neighbours_A": {"Si": [2.54, 2.58, 2.58, 2.62, 2.71], "Mo": [2.69, 2.73, 2.73, 2.76, 2.77]}, "next_atom_beyond_those_A": 3.19, "Voronoi_volume_A3": 14.6, "from_the_nearest_Si_site_A": 0.14, "Bader_charge_e": 0.12}, "emptiest_Si_site_before_it_was_emptied": {"height_A": 1.13, "neighbours_A": {"Si": [2.26, 2.43, 2.61, 2.61, 2.98, 2.98], "Mo": [2.44, 2.56, 2.73, 2.73]}, "next_atom_beyond_those_A": 3.59, "Voronoi_volume_A3": 13.9}, "nearest_atom_to_that_site_now_A": 1.76, "Zn_to_that_A": 4.76, "host_atoms_well_off_their_sites": 2, "over_the_lowest_form_eV": {"r²SCAN": 0.0}}, {"form": "B", "Zn": {"height_A": 0.01, "neighbours_A": {"Mo": [2.67, 2.67, 3.0, 3.02, 3.23, 3.25], "Si": [2.9, 2.9, 2.91, 2.91, 3.27, 3.3]}, "next_atom_beyond_those_A": 3.59, "Voronoi_volume_A3": 19.0, "from_the_nearest_Si_site_A": 1.13, "Bader_charge_e": 0.1}, "emptiest_Si_site_before_it_was_emptied": {"height_A": 1.13, "neighbours_A": {"Si": [2.26, 2.43, 2.61, 2.61, 2.98, 2.98], "Mo": [2.44, 2.56, 2.73, 2.73]}, "next_atom_beyond_those_A": 3.59, "Voronoi_volume_A3": 13.9}, "nearest_atom_to_that_site_now_A": 1.34, "Zn_to_that_A": 4.8, "host_atoms_well_off_their_sites": 2, "over_the_lowest_form_eV": {"r²SCAN": 0.06}}, {"form": "C", "Zn": {"height_A": 0.01, "neighbours_A": {"Mo": [2.64, 2.64, 3.01, 3.02, 3.28, 3.29], "Si": [2.88, 2.88, 2.88, 2.88]}, "next_atom_beyond_those_A": 3.35, "Voronoi_volume_A3": 19.1, "from_the_nearest_Si_site_A": 1.13, "Bader_charge_e": 0.1}, "emptiest_Si_site_before_it_was_emptied": {"height_A": 1.13, "neighbours_A": {"Si": [2.26, 2.43, 2.61, 2.61, 2.98, 2.98], "Mo": [2.44, 2.56, 2.73, 2.73]}, "next_atom_beyond_those_A": 3.59, "Voronoi_volume_A3": 13.9}, "nearest_atom_to_that_site_now_A": 1.14, "Zn_to_that_A": 1.14, "over_the_lowest_form_eV": {"r²SCAN": 0.07}}, {"form": "D", "Zn": {"height_A": 1.3, "neighbours_A": {"Si": [2.57, 2.57, 2.58, 2.6], "Mo": [2.69, 2.7, 2.72, 2.75, 2.83]}, "next_atom_beyond_those_A": 3.25, "Voronoi_volume_A3": 15.7, "from_the_nearest_Si_site_A": 0.09, "Bader_charge_e": 0.05}, "emptiest_Si_site_before_it_was_emptied": {"height_A": 1.13, "neighbours_A": {"Si": [2.26, 2.43, 2.61, 2.61, 2.98, 2.98], "Mo": [2.44, 2.56, 2.73, 2.73]}, "next_atom_beyond_those_A": 3.59, "Voronoi_volume_A3": 13.9}, "nearest_atom_to_that_site_now_A": 1.78, "Zn_to_that_A": 2.56, "over_the_lowest_form_eV": {"r²SCAN": 0.15}}, {"form": "E", "Zn": {"height_A": 1.13, "neighbours_A": {"Si": [2.22, 2.36, 2.57, 2.57, 2.92, 2.92], "Mo": [2.54, 2.58, 2.83, 2.83]}, "next_atom_beyond_those_A": 3.55, "Voronoi_volume_A3": 14.0, "from_the_nearest_Si_site_A": 0.02, "Bader_charge_e": -0.09}, "emptiest_Si_site_before_it_was_emptied": {"height_A": 1.13, "neighbours_A": {"Si": [2.26, 2.43, 2.61, 2.61, 2.98, 2.98], "Mo": [2.44, 2.56, 2.73, 2.73]}, "next_atom_beyond_those_A": 3.59, "Voronoi_volume_A3": 13.9}, "nearest_atom_to_that_site_now_A": 1.77, "Zn_to_that_A": 4.5, "over_the_lowest_form_eV": {"r²SCAN": 0.19}}, {"form": "F", "Zn": {"height_A": 1.15, "neighbours_A": {"Si": [2.24, 2.36, 2.59, 2.59, 2.91, 2.91], "Mo": [2.56, 2.59, 2.74, 2.74]}, "next_atom_beyond_those_A": 3.54, "Voronoi_volume_A3": 13.9, "from_the_nearest_Si_site_A": 0.03, "Bader_charge_e": -0.08}, "emptiest_Si_site_before_it_was_emptied": {"height_A": 1.13, "neighbours_A": {"Si": [2.26, 2.43, 2.61, 2.61, 2.98, 2.98], "Mo": [2.44, 2.56, 2.73, 2.73]}, "next_atom_beyond_those_A": 3.59, "Voronoi_volume_A3": 13.9}, "nearest_atom_to_that_site_now_A": 1.78, "Zn_to_that_A": 5.07, "over_the_lowest_form_eV": {"r²SCAN": 0.39}}, {"form": "G", "Zn": {"height_A": 1.16, "neighbours_A": {"Si": [2.24, 2.38, 2.6, 2.61, 2.88, 2.95], "Mo": [2.55, 2.59, 2.78, 2.85]}, "next_atom_beyond_those_A": 3.54, "Voronoi_volume_A3": 14.2, "from_the_nearest_Si_site_A": 0.05, "Bader_charge_e": -0.07}, "emptiest_Si_site_before_it_was_emptied": {"height_A": 2.75, "neighbours_A": {"Si": [2.59, 2.65, 2.65, 2.67, 2.73, 2.98, 2.98, 3.23, 3.23], "Mo": [2.59, 2.59, 2.63, 2.63, 2.75]}, "next_atom_beyond_those_A": 4.11, "Voronoi_volume_A3": 13.7}, "nearest_atom_to_that_site_now_A": 2.5, "Zn_to_that_A": 4.4, "over_the_lowest_form_eV": {"r²SCAN": 1.25}}, {"form": "H", "Zn": {"height_A": 1.1, "neighbours_A": {"Si": [2.24, 2.41, 2.57, 2.57, 2.95, 2.97], "Mo": [2.58, 2.61, 2.79, 2.83]}, "next_atom_beyond_those_A": 3.52, "Voronoi_volume_A3": 14.4, "from_the_nearest_Si_site_A": 0.06, "Bader_charge_e": -0.06}, "emptiest_Si_site_before_it_was_emptied": {"height_A": 1.34, "neighbours_A": {"Si": [2.59, 2.61, 2.61, 2.69, 2.73], "Mo": [2.59, 2.64, 2.64, 2.66, 2.75]}, "next_atom_beyond_those_A": 3.39, "Voronoi_volume_A3": 14.5}, "nearest_atom_to_that_site_now_A": 2.44, "Zn_to_that_A": 3.55, "over_the_lowest_form_eV": {"r²SCAN": 1.34}}], "main_hops": [{"hop": 1, "between_forms": ["C", "H"], "atoms_that_move_A": [["Si", 2.52], ["Zn", 1.11]], "Zn_at_the_top": {"height_A": 1.04, "neighbours_A": {"Si": [2.27, 2.45, 2.54, 2.62, 2.95, 3.02], "Mo": [2.58, 2.65, 2.76, 2.84]}, "next_atom_beyond_those_A": 3.42, "Voronoi_volume_A3": 14.7, "Bader_charge_e": -0.04}, "top_over_its_two_ends_eV": {"r²SCAN": [1.33, 0.07]}, "top_over_the_lowest_form_eV": {"r²SCAN": 1.4}}, {"hop": 2, "between_forms": ["F", "H"], "atoms_that_move_A": [["Si", 2.57]], "Si_at_the_top": {"height_A": 1.29, "neighbours_A": {"Si": [2.35, 2.37, 2.54], "Mo": [2.45, 2.47, 2.6]}, "next_atom_beyond_those_A": 3.02, "Voronoi_volume_A3": 16.4, "Bader_charge_e": -0.19}, "top_over_its_two_ends_eV": {"r²SCAN": [1.13, 0.19]}, "top_over_the_lowest_form_eV": {"r²SCAN": 1.52}}, {"hop": 3, "between_forms": ["D", "G"], "atoms_that_move_A": [["Zn", 2.52], ["Si", 2.4]], "Zn_at_the_top": {"height_A": 1.31, "neighbours_A": {"Si": [2.37, 2.39, 2.45, 2.58], "Mo": [2.53, 2.54, 2.79]}, "next_atom_beyond_those_A": 3.12, "Voronoi_volume_A3": 15.1, "Bader_charge_e": -0.07}, "top_over_its_two_ends_eV": {"r²SCAN": [1.82, 0.72]}, "top_over_the_lowest_form_eV": {"r²SCAN": 1.97}}, {"hop": 4, "between_forms": ["G", "E"], "atoms_that_move_A": [["Si", 2.73]], "Si_at_the_top": {"height_A": 1.92, "neighbours_A": {"Si": [2.2, 2.22, 2.87], "Mo": [2.43, 2.51, 2.72, 2.75]}, "next_atom_beyond_those_A": 3.24, "Voronoi_volume_A3": 15.5}, "top_over_its_two_ends_eV": {"r²SCAN": [0.79, 1.85]}, "top_over_the_lowest_form_eV": {"r²SCAN": 2.04}}], "lowest_route_along_[1-10]": {"hops_in_a_repeat": 10, "repeat_A": {"[1-10]": 4.53, "[11-1]": 0.0}, "highest_hop": 2, "migration_barrier_eV": {"r²SCAN": 1.52, "PBEsol": 1.72, "RPBE": 1.55}}, "lowest_route_along_[11-1]": {"hops_in_a_repeat": 12, "repeat_A": {"[1-10]": 0.0, "[11-1]": 4.52}, "highest_hop": 4, "migration_barrier_eV": {"r²SCAN": 2.04, "PBEsol": 2.24, "RPBE": 2.06}}}], "result": {"along [1-10]": {"migration_barrier_eV": {"r²SCAN": 1.52, "PBEsol": 1.72, "RPBE": 1.55}}, "along [11-1]": {"migration_barrier_eV": {"r²SCAN": 2.04, "PBEsol": 2.24, "RPBE": 2.06}}, "segregation_energy_eV_negative_if_bound": {"r²SCAN": -1.85, "PBEsol": -2.0, "RPBE": -1.73}, "easiest_top_over_the_lowest_state_in_the_perfect_crystal_eV": {"r²SCAN": -0.32, "PBEsol": -0.28, "RPBE": -0.18}, "easiest_direction_less_the_perfect_crystal_eV": {"r²SCAN": 0.88, "PBEsol": 1.12, "RPBE": 0.97}, "with_the_segregation_energy_counted": {"about": "That difference plus the segregation energy is the change in the activation energy of the flux that this defect carries, while it's dilute and in equilibrium with the perfect crystal. A strongly bound one soon fills its sites, and then gains less. Another defect may carry more.", "easiest_direction_less_the_perfect_crystal_eV": {"r²SCAN": -0.97, "PBEsol": -0.88, "RPBE": -0.76}, "agreement": "The methods agree on the sign. In r²SCAN, PBEsol and RPBE that flux has a lower activation energy along the boundary. They span 0.21 eV, or 22% of the largest."}, "log10_rates": {"about": "The common logarithm of (kT/h) exp(−E/kT), per second, with that migration barrier as E. The prefactor is assumed, and entropies and correlation are left out, so it may be off by a few powers of ten. It's for a defect that is already there.", "at_100_C": {"easiest direction": {"r²SCAN": -7.6, "PBEsol": -10.3, "RPBE": -8.0, "spread": 2.7}}, "at_400_C": {"easiest direction": {"r²SCAN": 1.8, "PBEsol": 0.3, "RPBE": 1.5, "spread": 1.5}}}}, "structures": {"of": "Zn in place of Si, with one Si vacancy, at the boundary, relaxed in r²SCAN", "cell_A": [[9.056, 0.0, 0.0], [4.528, 9.0347, 0.0], [0.0, 0.0, 28.2001]], "boundary_at_z_A": 14.1, "symbols": "Mo Mo Mo Mo Si Si Si Si Si Si Si Si Si Si Si Si Si Si Si Si Mo Mo Mo Mo Mo Mo Mo Mo Mo Mo Mo Mo Mo Mo Mo Mo Mo Mo Mo Mo Mo Mo Mo Mo Mo Mo Mo Mo Mo Mo Mo Mo Mo Mo Mo Mo Mo Mo Mo Mo Mo Mo Mo Mo Mo Mo Mo Mo Mo Mo Mo Mo Si Si Si Si Si Si Si Si Si Si Si Si Si Si Si Si Si Si Si Si Si Si Si Si Si Si Si Si Si Si Si Si Si Si Si Si Si Si Si Si Si Si Si Si Si Si Si Si Si Si Si Si Si Si Si Si Si Si Si Si Si Si Si Si Si Si Si Si Si Si Si Si Si Si Si Si Si Si Si Si Si Si Si Si Si Si Si Si Si Si Si Si Si Si Zn", "lowest_form_A": [[1.13, 0.52, 0.0], [5.66, 0.52, 0.0], [5.66, 5.03, 0.0], [10.19, 5.03, 0.0], [3.4, 4.01, 1.13], [1.13, 2.73, 1.34], [1.13, 2.73, 26.86], [3.4, 4.01, 27.07], [7.92, 4.01, 1.13], [5.66, 2.73, 1.34], [5.66, 2.73, 26.86], [7.92, 4.01, 27.07], [7.92, 8.53, 1.13], [5.66, 7.25, 1.34], [5.66, 7.25, 26.86], [7.92, 8.53, 27.07], [12.45, 8.53, 1.13], [10.19, 7.25, 1.34], [10.19, 7.25, 26.86], [12.45, 8.53, 27.07], [3.4, 1.69, 2.21], [1.13, 2.82, 4.11], [3.4, 3.95, 6.1], [1.13, 0.55, 8.06], [3.4, 1.68, 9.99], [1.08, 2.88, 11.86], [3.24, 3.96, 14.12], [1.12, 2.87, 16.32], [3.38, 1.68, 18.16], [1.13, 0.56, 20.14], [3.39, 3.95, 22.09], [1.13, 2.82, 24.09], [3.39, 1.69, 25.99], [7.92, 1.69, 2.21], [5.66, 2.82, 4.11], [7.93, 3.95, 6.11], [5.67, 0.55, 8.03], [7.93, 1.67, 10.03], [5.72, 2.82, 11.96], [8.06, 3.91, 14.08], [5.66, 2.76, 16.28], [7.94, 1.68, 18.16], [5.66, 0.56, 20.16], [7.92, 3.95, 22.09], [5.66, 2.82, 24.09], [7.92, 1.69, 25.99], [7.92, 6.21, 2.21], [5.66, 7.34, 4.11], [7.92, 8.46, 6.11], [5.66, 5.07, 8.06], [7.92, 6.2, 10.03], [5.66, 7.28, 12.02], [8.06, 8.34, 14.14], [5.65, 7.33, 16.19], [7.92, 6.2, 18.17], [5.66, 5.07, 20.14], [7.92, 8.47, 22.09], [5.66, 7.34, 24.09], [7.92, 6.21, 25.99], [12.45, 6.21, 2.21], [10.19, 7.34, 4.1], [12.46, 8.46, 6.11], [10.19, 5.08, 8.02], [12.46, 6.19, 10.04], [10.2, 7.3, 11.89], [12.31, 8.4, 14.1], [10.19, 7.3, 16.32], [12.45, 6.2, 18.18], [10.18, 5.08, 20.18], [12.45, 8.47, 22.09], [10.19, 7.34, 24.1], [12.45, 6.21, 25.99], [1.13, 0.56, 2.77], [3.4, 3.95, 3.57], [3.4, 1.7, 4.76], [1.13, 0.55, 5.45], [1.13, 2.82, 6.73], [3.4, 1.68, 7.43], [3.41, 3.96, 8.74], [1.13, 2.78, 9.34], [1.16, 0.55, 10.75], [3.42, 3.9, 11.42], [1.23, 2.11, 14.1], [1.14, -0.24, 14.09], [3.44, 1.71, 15.47], [3.44, 3.96, 16.78], [1.13, 0.54, 17.46], [1.13, 2.78, 18.86], [3.4, 3.96, 19.46], [3.39, 1.68, 20.77], [1.13, 2.82, 21.47], [1.13, 0.55, 22.75], [3.39, 1.7, 23.44], [3.4, 3.96, 24.63], [1.13, 0.56, 25.43], [5.66, 0.56, 2.76], [7.92, 3.95, 3.57], [7.92, 1.7, 4.76], [5.66, 0.55, 5.44], [5.66, 2.83, 6.74], [7.93, 1.68, 7.43], [7.92, 3.96, 8.74], [5.66, 2.83, 9.42], [5.65, 0.56, 10.58], [7.91, 3.95, 11.38], [7.92, 1.68, 12.74], [5.62, 0.45, 12.96], [5.66, 0.45, 15.23], [7.9, 1.7, 15.46], [7.87, 3.96, 16.77], [5.66, 0.57, 17.62], [5.66, 2.83, 18.79], [7.91, 3.96, 19.45], [7.92, 1.68, 20.77], [5.66, 2.83, 21.46], [5.66, 0.55, 22.76], [7.92, 1.7, 23.44], [7.92, 3.96, 24.63], [5.66, 0.56, 25.44], [5.66, 5.08, 2.77], [7.92, 8.47, 3.57], [7.92, 6.21, 4.77], [5.66, 5.07, 5.45], [5.66, 7.34, 6.75], [7.92, 6.2, 7.43], [7.92, 8.47, 8.75], [5.66, 7.32, 9.44], [7.91, 8.46, 11.46], [7.9, 6.2, 12.78], [5.65, 5.09, 10.76], [5.66, 4.91, 13.47], [7.95, 6.21, 15.45], [7.9, 8.45, 16.78], [5.65, 5.11, 17.42], [5.66, 7.32, 18.76], [7.91, 8.48, 19.46], [7.92, 6.2, 20.77], [5.66, 7.34, 21.45], [5.66, 5.07, 22.75], [7.92, 6.22, 23.44], [7.92, 8.47, 24.63], [5.66, 5.08, 25.43], [10.19, 5.08, 2.76], [12.45, 8.47, 3.57], [12.45, 6.21, 4.77], [10.19, 5.07, 5.43], [10.19, 7.34, 6.73], [12.46, 6.2, 7.43], [12.46, 8.47, 8.75], [10.19, 7.32, 9.38], [10.19, 5.06, 10.56], [12.48, 8.45, 11.43], [12.47, 6.21, 12.79], [10.19, 5.02, 12.96], [10.18, 5.03, 15.24], [12.42, 6.22, 15.44], [12.47, 8.45, 16.78], [10.18, 5.06, 17.65], [10.18, 7.33, 18.83], [12.46, 8.48, 19.46], [12.45, 6.2, 20.77], [10.18, 7.35, 21.47], [10.19, 5.07, 22.77], [12.45, 6.22, 23.44], [12.45, 8.47, 24.63], [10.19, 5.08, 25.44], [3.39, 1.65, 12.76]], "top_of_the_easiest_route_A": [[1.13, 0.52, 0.0], [5.66, 0.52, 0.0], [5.66, 5.03, 0.0], [10.19, 5.03, 0.0], [3.4, 4.01, 1.13], [1.13, 2.73, 1.34], [1.13, 2.73, 26.86], [3.4, 4.01, 27.07], [7.92, 4.01, 1.13], [5.66, 2.73, 1.34], [5.66, 2.73, 26.86], [7.92, 4.01, 27.07], [7.92, 8.53, 1.13], [5.66, 7.25, 1.34], [5.66, 7.25, 26.86], [7.92, 8.53, 27.07], [12.45, 8.53, 1.13], [10.19, 7.25, 1.34], [10.19, 7.25, 26.86], [12.45, 8.53, 27.07], [3.4, 1.69, 2.2], [1.13, 2.82, 4.09], [3.4, 3.95, 6.08], [1.13, 0.56, 8.01], [3.4, 1.68, 10.0], [1.13, 2.87, 11.84], [3.41, 3.99, 14.03], [1.04, 2.8, 16.31], [3.4, 1.68, 18.26], [1.13, 0.55, 20.19], [3.4, 3.95, 22.12], [1.13, 2.82, 24.11], [3.4, 1.69, 26.0], [7.92, 1.69, 2.2], [5.66, 2.82, 4.09], [7.92, 3.95, 6.08], [5.66, 0.56, 8.02], [7.91, 1.68, 10.0], [5.67, 2.78, 11.9], [7.93, 3.97, 14.11], [5.72, 2.83, 16.34], [7.92, 1.66, 18.22], [5.66, 0.55, 20.2], [7.92, 3.95, 22.12], [5.66, 2.82, 24.11], [7.92, 1.69, 26.0], [7.92, 6.21, 2.2], [5.66, 7.34, 4.09], [7.92, 8.47, 6.08], [5.66, 5.07, 8.01], [7.93, 6.2, 9.99], [5.65, 7.25, 11.86], [7.92, 8.44, 14.09], [5.65, 7.29, 16.3], [7.92, 6.2, 18.2], [5.66, 5.07, 20.2], [7.92, 8.46, 22.12], [5.66, 7.33, 24.11], [7.92, 6.21, 26.0], [12.45, 6.21, 2.2], [10.19, 7.34, 4.09], [12.45, 8.47, 6.08], [10.19, 5.08, 8.0], [12.45, 6.2, 9.99], [10.19, 7.32, 11.91], [12.44, 8.46, 14.11], [10.19, 7.32, 16.29], [12.44, 6.18, 18.19], [10.18, 5.07, 20.19], [12.45, 8.46, 22.12], [10.19, 7.33, 24.11], [12.45, 6.21, 26.0], [1.13, 0.56, 2.75], [3.4, 3.96, 3.56], [3.4, 1.7, 4.74], [1.13, 0.55, 5.42], [1.13, 2.83, 6.71], [3.4, 1.68, 7.4], [3.4, 3.96, 8.7], [1.13, 2.81, 9.35], [1.13, 0.56, 10.59], [3.4, 3.94, 11.35], [3.4, 1.74, 12.69], [1.14, 0.45, 15.22], [5.06, 0.65, 15.39], [3.38, 3.84, 16.76], [1.15, 0.56, 17.61], [1.14, 2.8, 18.84], [3.4, 3.95, 19.48], [3.4, 1.68, 20.79], [1.13, 2.82, 21.49], [1.13, 0.55, 22.78], [3.4, 1.7, 23.45], [3.4, 3.95, 24.64], [1.13, 0.56, 25.45], [5.66, 0.56, 2.75], [7.92, 3.96, 3.56], [7.92, 1.7, 4.75], [5.66, 0.55, 5.42], [5.66, 2.82, 6.71], [7.92, 1.68, 7.4], [7.92, 3.96, 8.7], [5.66, 2.8, 9.37], [5.66, 0.54, 10.62], [7.92, 3.94, 11.37], [7.95, 1.75, 12.78], [5.72, 0.43, 13.13], [7.88, 1.71, 15.42], [7.93, 3.94, 16.85], [5.7, 0.55, 17.65], [5.66, 2.8, 18.85], [7.92, 3.95, 19.5], [7.92, 1.67, 20.8], [5.66, 2.82, 21.49], [5.66, 0.55, 22.78], [7.92, 1.69, 23.45], [7.92, 3.95, 24.64], [5.66, 0.56, 25.45], [5.66, 5.08, 2.75], [7.92, 8.47, 3.56], [7.92, 6.22, 4.75], [5.66, 5.07, 5.41], [5.66, 7.34, 6.71], [7.92, 6.2, 7.4], [7.92, 8.47, 8.71], [5.66, 7.32, 9.35], [5.66, 5.07, 10.56], [7.9, 8.47, 11.4], [7.91, 6.28, 12.77], [5.66, 4.98, 12.96], [5.64, 4.98, 15.23], [7.92, 6.27, 15.44], [7.88, 8.46, 16.83], [5.65, 5.05, 17.65], [5.65, 7.32, 18.83], [7.92, 8.46, 19.5], [7.92, 6.2, 20.8], [5.66, 7.34, 21.49], [5.66, 5.07, 22.78], [7.92, 6.21, 23.45], [7.92, 8.47, 24.64], [5.66, 5.07, 25.45], [10.19, 5.08, 2.75], [12.45, 8.47, 3.56], [12.45, 6.22, 4.75], [10.19, 5.07, 5.41], [10.19, 7.35, 6.71], [12.45, 6.2, 7.4], [12.45, 8.48, 8.72], [10.19, 7.33, 9.37], [10.18, 5.07, 10.55], [12.48, 8.46, 11.41], [12.47, 6.27, 12.79], [10.2, 5.01, 12.96], [10.21, 4.96, 15.23], [12.43, 6.27, 15.43], [12.43, 8.47, 16.78], [10.18, 5.07, 17.63], [10.18, 7.32, 18.83], [12.46, 8.46, 19.49], [12.45, 6.19, 20.79], [10.19, 7.34, 21.49], [10.19, 5.06, 22.78], [12.45, 6.21, 23.45], [12.45, 8.47, 24.64], [10.19, 5.07, 25.45], [1.13, 0.53, 12.99]]}, "run_times": ["search for forms and paths on the learned potential PET-MAD, 3 runs (167 atoms): 44 to 1,570 s each on 16 vCPUs (AMD EPYC, AMD EPYC 9755).", "r²SCAN relaxations of forms, paths and saddles in the DFT code, 23 runs (167 atoms): 13 to 220 s each on one H100.", "force constants on the learned potential PET-MAD, from which DFT's optimiser starts, 17 runs (167 atoms): 42 to 427 s each on 8 vCPUs (AMD EPYC, AMD EPYC 9755, Intel Xeon).", "search for forms and paths on the learned potential PET-MAD, 22 runs (80 to 167 atoms): 2 to 1,591 s each on 8 vCPUs (AMD EPYC, AMD EPYC 9755, Intel Xeon).", "r²SCAN single point, with a search for lower electronic states, in the DFT code, 12 runs (167 atoms): 41 to 99 s each on one H100.", "PBEsol stresses of the perfect crystal, for its lattice, in the DFT code (3 atoms): 20 s on 16 vCPUs (AMD EPYC).", "PBEsol single point, with a search for lower electronic states, in the DFT code, 3 runs (167 atoms): 20 to 23 s each on one H100.", "RPBE stresses of the perfect crystal, for its lattice, in the DFT code (3 atoms): 19 s on 16 vCPUs (AMD EPYC).", "RPBE single point, with a search for lower electronic states, in the DFT code, 3 runs (167 atoms): 21 to 25 s each on one H100.", "r²SCAN single point, with a search for lower electronic states, in the DFT code (168 atoms): 41 s on one H200.", "PBEsol single point, with a search for lower electronic states, in the DFT code (168 atoms): 19 s on one H200.", "RPBE single point, with a search for lower electronic states, in the DFT code (168 atoms): 21 s on one H200.", "r²SCAN relaxations of forms, paths and saddles in the DFT code, 6 runs (80 atoms): 118 to 644 s each on 8 vCPUs (AMD EPYC 9755).", "r²SCAN single point, with a search for lower electronic states, in the DFT code, 7 runs (80 to 81 atoms): 231 to 588 s each on 8 vCPUs (AMD EPYC, AMD EPYC 9755).", "PBEsol single point, with a search for lower electronic states, in the DFT code, 4 runs (80 to 81 atoms): 78 to 170 s each on 8 vCPUs (AMD EPYC, AMD EPYC 9755).", "RPBE single point, with a search for lower electronic states, in the DFT code, 4 runs (80 to 81 atoms): 99 to 140 s each on 8 vCPUs (AMD EPYC, AMD EPYC 9755)."]}